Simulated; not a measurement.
{"formula": "CoPSe", "space_group": "Pbca", "property": "point defect", "of": {"defect": "Br on Se's site"}, "method": {"name": "DD-RSH-CAM supercell at one k-point, with the atoms held where r²SCAN left them after a search in PBEsol, and corrected for its size", "program": "VASP 6.6.1, with our DFT code for the band gap and the permittivities, and pydefect 0.10.1 for the correction", "known_error": "Seventeen donors' levels were 0.19 eV from measured ones on average, but the six deeper than 0.1 eV were 0.4 off and the worst 1.7."}, "notes": ["Charges from +1 to −1 were calculated, in a supercell of 96 atoms whose images lie 11.3 Å apart. There, at one mean-value k-point, away from Γ, VASP relaxed ten defect structures with PBEsol, and then, with r²SCAN, the best at each charge that the defect held. A relaxation stops, often at its first step in the second functional, once it is predicted to gain under 4 meV more in the first or 8 meV in the second, and that gain is counted. One that runs out of steps may have up to 50 meV left. The size correction (after Kumagai and Oba) uses a static permittivity of 22 to 23 by axis."], "caution": "Some of these results are doubtful; see the notes after them.", "structure": {"cell": {"a": 5.577, "b": 5.659, "c": 11.191}, "sites": [["Co", "8c", 0.0135, 0.1787, 0.1198], ["P", "8c", 0.1264, 0.6807, 0.5648], ["Se", "8c", 0.1184, 0.0703, 0.3237]], "relaxed_in": "r²SCAN", "starting_structure": "a calculated one from the Materials Project"}, "values": {"stable_charges": null, "transition_levels": null}, "ground_state": {"method": "r²SCAN", "program": "our DFT code", "energy_above_hull_meV_per_atom": 0, "magnetic_order": "none"}, "notes_on_the_results": {"notes": ["VASP then ran DD-RSH-CAM on two of the defect's structures and on the perfect cell, with the atoms held. Those are the states that were stable in r²SCAN or might become so, and the hybrid hasn't tested any other charge. The valence-band top is the perfect cell's highest level, moved by r²SCAN's step from its k-point to the true top, and the gap of 1.7 eV is DD-RSH-CAM's by our DFT code. DD-RSH-CAM's share of exact exchange falls from 100% at short range to 5% at long range, which is the inverse of the crystal's electronic permittivity, and is half way between at 0.3 Å. Where a band edge is made of d levels whose shell isn't full, DD-RSH-CAM's gap can be far too wide: by 1 to 3 eV in the monoxides from MnO to NiO (Liu et al., 2020, J. Phys.: Condens. Matter 32, 015502). In our tests it is 0.7 eV too wide in TiO₂, whose shell is empty, and in LiCoO₂, whose cobalt has no moment, it is 6.5 eV where HSE06 gives 4.2.", "Its levels in DD-RSH-CAM aren't settled, since not every run finished soundly.", "Counting from the valence-band top, the study from r²SCAN's energies, in HSE06's gap of 1.5 eV, has (+1/0) shallow, about 0.039 eV from the conduction-band bottom by a hydrogen-like model.", "These further numbers aren't settled. DD-RSH-CAM has only a state at a charge of +1, and so no level.", "The remaining notes are on the crystal's structure and ground state.", "At its size, the gap in r²SCAN is typically 20 to 40% too narrow, by our tests, and can be under half the real one."]}, "run_times": {"this_property": ["Our DFT code, r²SCAN DFPT permittivity and Born charges with their ground state (24 atoms, 64 k-points, further k-points of its own for the field's response): 2.4 min on 16 vCPUs (Intel Xeon).", "Our DFT code, RPA@r²SCAN dielectric matrix at one q-point with its ground state (24 atoms, 2 k-points, 1,473 empty bands, 150 eV screening cutoff): 75 s on 16 vCPUs (Intel Xeon).", "Our DFT code, DD-RSH-CAM single point (24 atoms, 75 k-points): 12 min on 16 vCPUs (Intel Xeon).", "Our DFT code, DD-RSH-CAM's screened stand-in single point with band energies (24 atoms, 75 k-points, bands at 6 k-points): 8.7 min on 32 vCPUs (Intel Xeon).", "Our DFT code, r²SCAN single point (24 atoms, 24 k-points): 16 s on 4 vCPUs (Intel Xeon).", "Our DFT code, HSE06 single point with band energies (24 atoms, 75 k-points, bands at 6 k-points): 9.3 min on 32 vCPUs (Intel Xeon).", "Our DFT code, r²SCAN single point with band energies (24 atoms, 64 k-points, bands at 4 k-points): 47 s on 4 vCPUs (Intel Xeon).", "Our DFT code, r²SCAN DFPT Γ-point phonons, permittivity and Born charges with their ground state (24 atoms, 64 k-points, further k-points of its own for the field's response): 4.0 min on 16 vCPUs (Intel Xeon).", "pydefect, finite-size charge corrections, 10 runs: 2 to 3 s each on 4 vCPUs, summing to 21 s.", "Its runs, timed or not, include those on the perfect crystal, and the semilocal search for the defect's structures."]}}